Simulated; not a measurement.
{"formula": "SrZrO2S", "space_group": "P4mm", "property": "spin–orbit splittings at the band edges", "method": {"name": "r²SCAN with spin–orbit coupling", "program": "dft", "known_error": "In our tests on 11 semiconductors with no atom heavier than tellurium, r²SCAN's split-off energies were typically 5% under the measured ones (in Carrier and Wei, arXiv:cond-mat/0403409), while its gaps are usually too narrow, and its spin splittings have had only one test against measurement (Sakano et al., arXiv:1205.3005)."}, "notes": ["The bands, and so the gap, were made self-consistent with spin–orbit coupling, with no atom moved.", "Coordinates of k are in the reciprocal axes of the conventional cell.", "The remaining notes are on the crystal's structure and ground state.", "The gap in r²SCAN is typically 20 to 30% too narrow, by our tests."], "values": {"r²SCAN_gap_without_the_coupling_eV": 3.49, "r²SCAN_gap_with_the_coupling_eV": 3.41, "valence_top_at": "Z", "conduction_bottom_at": "near k = (0.37, 0.37, 0)", "valence_spin_splitting_meV": 0, "valence_spin_splitting_coefficient_α_eV_Å": "under 0.05", "conduction_spin_splitting_meV": 63}, "structure": {"cell": {"a": 3.989, "c": 5.814}, "sites": [["Sr", "1a", 0, 0, 0], ["Zr", "1b", 0.5, 0.5, 0.3731], ["O", "2c", 0.5, 0, 0.2762], ["S", "1b", 0.5, 0.5, 0.796]], "relaxed_in": "r²SCAN", "starting_structure": "a calculated one from the Alexandria database"}, "ground_state": {"method": "r²SCAN", "program": "dft", "energy_above_hull_meV_per_atom": 103, "magnetic_order": "none"}, "notes_on_the_results": {"notes": ["Without the coupling, neither edge is a threefold level that lies clear of the other bands, so no split-off energy is given.", "Spins at the valence edge: the band's two branches lie within 1 meV of each other. Near Z they have no splitting that is linear in k, or one with a coefficient under 0.05 eV Å.", "Spins at the conduction edge: the band's two branches lie 63 meV apart. The edge is a valley away from the k-points at which time reversal makes them meet, so it has no linear coefficient. Of such points the band comes nearest to the edge at M, 83 meV higher, near which its branches part by 2αk, with α of 0.17 eV Å across [0 0 1] and next to nothing along it."]}, "run_times": {"this_property": ["r²SCAN+SOC single point with band energies (5 atoms, 96 k-points, with a search for the band edges over many further k-points): 10 s on 16 vCPUs (AMD EPYC)."]}}